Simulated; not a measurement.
{"formula": "RbTlSnF6", "space_group": "P-31c", "property": "relaxed structure and formation energy", "method": {"name": "r²SCAN", "program": "our DFT code", "known_error": "On oxides and halides in our tests, it missed measured formation enthalpies by 0.07 eV per atom and volumes by 1% on average. Its competing phases and elements may have used any of our builds. Put on one zero, their energies agreed within 0.13 meV per atom in nine of ten, but about one magnetic run in fifty ended in another state."}, "notes": ["A learned potential took the relaxation's first steps, and DFT finished it. No distortion of lower symmetry was looked for, except any that an order of spins or orbitals brings, so the crystal may be unstable against one.", "The values with spin–orbit coupling rest on a further run, with no atom moved. All the others leave it out. In our tests on six compounds, our DFT code and VASP differed by 0.01 eV per atom on average in the coupling's effect on the formation energy.", "The hull is built from a list of measured and predicted phases of these elements, in the same method. Most of those were relaxed by a learned potential and then loosely by DFT, which in a few left the potential's cell as it was.", "Without spin–orbit coupling, which lowers free atoms of Tl, Pb, Bi and Po, the cohesive energy is too high.", "The formation energy is relative to bcc Rb, hcp Tl, grey Sn and F₂ molecules.", "Our list of phases has no other structure of this formula, so none was compared.", "Without spin–orbit coupling, the gap in r²SCAN of a halide of Tl or Pb is typically about 10% too narrow.", "With spin–orbit coupling a gap in r²SCAN is usually too narrow, so it needn't be nearer the real one than the gap without."], "structure": {"cell": {"a": 6.78, "c": 8.451}, "sites": [["Rb", "2c", "1/3", "2/3", 0.25], ["Tl", "2b", 0, 0, 0], ["Sn", "2d", "2/3", "1/3", 0.25], ["F", "12i", 0.0959, 0.421, 0.6189]], "relaxed_in": "r²SCAN", "before_relaxation": {"source": "a calculated one from the Alexandria database", "space_group": "P-31c", "cell": {"a": 6.824, "c": 9.026}, "sites": [["Rb", "2c", "1/3", "2/3", 0.25], ["Tl", "2b", 0, 0, 0], ["Sn", "2d", "2/3", "1/3", 0.25], ["F", "12i", 0.0923, 0.4186, 0.6258]]}}, "values": {"formation_energy_eV_per_atom": -2.696, "energy_above_hull_meV_per_atom": 36, "cohesive_energy_eV_per_atom": 3.96, "band_gap_eV": 4.47, "gap_is_direct": false, "least_direct_gap_eV": 4.55, "density_g_per_cm3": 5.16, "volume_Å3_per_atom": 18.69, "magnetic_order": "none", "formation_energy_with_spin_orbit_eV_per_atom": -2.671, "band_gap_with_spin_orbit_eV": 4.29, "least_direct_gap_with_spin_orbit_eV": 4.36, "dimensions_of_bonding": 3, "is_polar": false, "nearest_neighbours_Å": {"Sn–F": 1.98, "Tl–F": 2.78, "Rb–F": 2.88}, "neighbours": {"Rb": "12 F (6 at 2.88 and 6 at 3.52 Å)", "Tl": "6 F at 2.78 Å", "Sn": "6 F at 1.98 Å [SnF₆ octahedron]", "F": "1 Sn at 1.98 Å, 1 Tl at 2.78 Å and 2 Rb at 2.88 and 3.52 Å"}, "shortest_distances_of_other_pairs_Å": {"Rb–Sn": 3.91}, "lowest_mixture_of_other_formulas": [{"formula": "Rb2SnF6", "space_group": "P-3m1", "share_of_atoms": 0.5, "formation_energy_eV_per_atom": -3.0, "structure_is_from": "the Materials Project"}, {"formula": "Tl2SnF6", "space_group": "P-3m1", "share_of_atoms": 0.5, "formation_energy_eV_per_atom": -2.465, "structure_is_from": "the Materials Project"}], "energy_above_that_mixture_meV_per_atom": 36}, "notes_on_the_results": {"notes": ["Through its 6 F, Tl shares corners with 6 Sn. Through its 6 F, Sn shares corners with 6 Tl. That count leaves out Rb.", "No moments survive from a start with parallel spins.", "The band gap is indirect, from a point near k = (0.67, −0.33, 0.2) to Γ. The least direct gap lies at Γ. Here k is in the reciprocal axes of the conventional cell."]}, "run_times": {"relaxation_and_ground_state": ["The learned potential PET-MAD, first guess at the structure, which DFT may not use (18 atoms): 11 s on 4 vCPUs (AMD EPYC).", "Our DFT code, r²SCAN single point, 2 runs (18 atoms): 13 s (3×3×3 k-mesh) and 21 s (48 k-points, spin-polarised) on 4 vCPUs (Intel Xeon).", "Our DFT code, r²SCAN relaxation, 2 runs (18 atoms): 8 s (48 k-points, 8 steps) and 8 s (150 k-points, 2 steps) on 16 vCPUs.", "Our DFT code, r²SCAN single point with band energies (18 atoms, 48 k-points, bands at 39 k-points): 7 s on 16 vCPUs (Intel Xeon).", "Our DFT code, r²SCAN single point with band energies (18 atoms, 48 k-points, bands at 9 k-points): 9 s on 4 vCPUs (Intel Xeon).", "Our DFT code, r²SCAN+SOC single point with band energies, 2 runs (18 atoms, 3×3×3 k-mesh): 15 s (with a search for the band edges over many further k-points) and 16 s (bands at 9 k-points) on 16 vCPUs (Intel Xeon).", "Together these used 18 vCPU-minutes."]}}